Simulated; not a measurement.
{"formula": "Y6Si2BiSe3", "space_group": "C2/m", "property": "orbital make-up of the electronic states", "method": {"name": "r²SCAN+rVV10, with Löwdin's projections of the states", "program": "our DFT code", "known_error": "In our tests on 61 crystals, our DFT code and VASP agreed within 0.05 eV on a centre and 1 point on a share nine times in ten, but another choice of orbitals often changes a share by 10 to 60% of itself, and typically moves a centre by 0.1 eV, or by 0.3 for an early metal's d and 0.7 for a metal's p."}, "notes": ["Our DFT code projects the states on free atoms' orbitals, made orthogonal by Löwdin's method, and our own script averages over energy, so counts and shares are approximate.", "A shell's centre is the mean energy of the middle 80% of its filled states, over all its element's atoms, and its marks are the means around their 10% and 90% points. Its count includes its share of the bonds, so a formally empty shell has one too.", "Energies are from the Fermi level, and states are counted down to −17 eV. A shell may have gaps between its marks, so its centre is a mean and needn't be a level. Weight in a distant band can pull a mark far out, and the centre too.", "Densities of states are of both spins, and are converged to about 5%, except beside narrow peaks and in dips. Those at the Fermi level are averaged over about 0.1 eV, so beside a steep edge they take in its tail.", "The rest of the states lies in shells that aren't named, such as most elements' outer s, or in no orbital, as between the atoms. Most metals' empty p shells aren't projected on, so their neighbours' counts and shares take in part of that weight.", "The d shell of Y is wide enough to take in part of the neighbours' states, so its weight in the filled states and at the Fermi level can be too high.", "These states are calculated without spin–orbit coupling, which would split Bi 6p and Se 4p."], "values": {"filled_shells": {"Y 4d": {"electrons_per_atom": 2.0, "centre_eV": -2.99, "lower_mark_eV": null, "upper_mark_eV": -0.8}, "Si 3p": {"electrons_per_atom": 3.3, "centre_eV": -1.74, "lower_mark_eV": -3.1, "upper_mark_eV": -1.0}, "Bi 6s": {"electrons_per_atom": 1.5, "centre_eV": -11.28, "lower_mark_eV": -11.5, "upper_mark_eV": -10.6}, "Bi 6p": {"electrons_per_atom": 3.8, "centre_eV": -2.56, "lower_mark_eV": -4.2, "upper_mark_eV": -1.4}, "Se 4p": {"electrons_per_atom": 4.7, "centre_eV": -4.48, "lower_mark_eV": -5.4, "upper_mark_eV": -3.2}}, "states_at_the_fermi_level_per_eV_per_atom": 0.19, "mean_states_per_eV_per_atom_in_ranges_from_the_fermi_level": {"−1.5 to 0 eV": 0.35, "−0.3 to 0 eV": 0.17, "0 to 0.3 eV": 0.26, "0 to 1.5 eV": 0.39}, "shares_at_the_fermi_level_percent": {"Y 4d": 79, "Si 3p": 7, "Se 4p": 5, "Bi 6p": 4, "the rest": 5}, "states_at_the_fermi_level_per_eV_per_atom_of_its_element": {"Y 4d": 0.3, "Si 3p": 0.083, "Bi 6s": 0.001, "Bi 6p": 0.086, "Se 4p": 0.04}}, "structure": {"cell": {"a": 18.154, "b": 4.159, "c": 8.356, "beta": 102.87}, "sites": [["Y", "4i", 0.1713, 0, 0.5765], ["Y", "4i", 0.1722, 0, 0.1026], ["Y", "4i", 0.4926, 0, 0.7358], ["Si", "4i", 0.3326, 0, 0.6642], ["Bi", "2a", 0, 0, 0], ["Se", "2c", 0, 0, 0.5], ["Se", "4i", 0.336, 0, 0.1658]], "relaxed_in": "r²SCAN+rVV10", "starting_structure": "a calculated one from the Alexandria database"}, "ground_state": {"method": "r²SCAN+rVV10", "program": "our DFT code", "energy_above_hull_meV_per_atom": 44, "magnetic_order": "none"}, "notes_on_the_results": {"notes": ["Part of Y 4d lies far down, among the s bands, which pull its lower mark down to −8.4 eV, so that isn't given as a value.", "Within 1.5 eV of the Fermi level the density of states, per eV and atom and averaged over about 0.1 eV, is highest (0.89) at the lower end of that range. Within 1.5 eV of the Fermi level it is lowest (0.12) at −0.45 eV."]}, "run_times": {"this_property": ["Our DFT code, r²SCAN+rVV10 single point with density of states (12 atoms, 405 k-points, 2,048-point k-mesh for the density of states): 1.7 min on 16 vCPUs (AMD EPYC)."]}}